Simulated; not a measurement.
{"formula": "Li2MoO4", "space_group": "R-3", "property": "sound speeds, the Debye temperature, and rough estimates of the thermal conductivity", "method": {"name": "Christoffel's equation for sound, starting from the crystal as relaxed in rVV10", "program": "VASP 6.6.1", "run_in": "rVV10", "by_quantity": ["Debye temperature, longitudinal speed of sound, transverse speed of sound: rVV10, from the elastic constants"], "in_general": "The elastic constants, from strained cells in the ground state's own method, give the speeds and the Debye temperature. Cahill's model gives the conductivity of a glass, and Slack's formula a rough one for the crystal, with no scattering calculated and the anharmonicity guessed from Poisson's ratio. In our test on 51 measured crystals, with r²SCAN's elastic constants, Slack's was typically off by a factor of 2.6, either way. The ground state's own program gives the stresses. Our own scripts fit the elastic constants to them, and apply the published formulas."}, "caution": "Some of these results are doubtful; see the notes after them.", "structure": {"cell": {"a": 14.366, "c": 9.587}, "sites": [["Li", "18f", 0.0193, 0.2115, 0.4141], ["Li", "18f", 0.0237, 0.2144, 0.0847], ["Mo", "18f", 0.0198, 0.2148, 0.7493], ["O", "18f", 0.0008, 0.3287, 0.7484], ["O", "18f", 0.0885, 0.2139, 0.5939], ["O", "18f", 0.0905, 0.2153, 0.9041], ["O", "18f", 0.0971, 0.2079, 0.2499]], "relaxed_in": "rVV10", "starting_structure": "a measured one from the Crystallography Open Database"}, "values": {"longitudinal_sound_speed_of_a_polycrystal_in_km/s": 4.83, "shear_sound_speed_of_a_polycrystal_in_km/s": 2.36, "Debye_mean_of_the_sound_speeds_in_km/s": 2.62, "highest_sound_speed_in_any_direction_in_km/s": 5.53, "lowest_sound_speed_in_any_direction_in_km/s": 2.09, "acoustic_impedance_of_a_polycrystal_in_MRayl": 14.6, "Debye_temperature_from_the_elastic_constants_in_K": 327, "least_lattice_thermal_conductivity_at_300_K_by_Cahill's_model_in_W/(m_K)": 0.85, "lattice_thermal_conductivity_at_300_K_by_Slack's_formula_in_W/(m_K)": 0.4}, "notes_on_the_results": {"notes": ["Sound, from the elastic constants by VASP's rVV10: in a polycrystal 4.83 km/s lengthwise and 2.36 in shear, from a bulk modulus of 48.0 GPa, a shear modulus of 16.9 GPa and a density of 3.03 g/cm³. Its acoustic impedance is 14.6 MRayl.", "The three waves' speeds in km/s are 4.76, 2.30 and 2.09 along a; 5.53, 2.30 and 2.30 along c. Over all directions they range from 2.09 to 5.53.", "Debye temperature: 327 K, from a mean speed of 2.62 km/s, which is over the single crystal's directions and weights the slowest waves most.", "Cahill's model gives 0.85 W/(m K) at 300 K for the conductivity that its lattice would have as a glass, which is roughly the least that it could have.", "Slack's formula gives 0.4 W/(m K) at 300 K, for 42 atoms in the primitive cell and a Grüneisen parameter of 2.07, which is only guessed from Poisson's ratio, 0.34. No scattering of phonons was calculated. That is under the value for a glass, so one of the two estimates has failed here."]}, "run_times": {"this_calculation": ["The learned potential PET-OMat, finite-difference Hessian to precondition DFT's relaxation, 5 runs (42 atoms): 12 to 23 s each on 4 vCPUs (AMD EPYC), summing to 1.7 min.", "VASP, rVV10 relaxation in a fixed cell for the elastic constants, 5 runs (42 atoms, 32 k-points): from 9.8 min (3 steps) to 27 min (4 steps) on 32 vCPUs, summing to 94 min.", "Together these used 50 vCPU-hours."]}}